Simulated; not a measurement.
{"formula": "RbNaCeS3", "space_group": "P2_1/m", "property": "refractive index and optical absorption", "method": {"name": "r²SCAN+rVV10 by independent particles, moved to HSE06's gap, without excitons, local fields, phonons or spin–orbit coupling", "program": "dft", "known_error": "In our tests on 54 crystals with direct gaps over 1.2 eV, it missed the refractive index measured below the gap by 3% on average, while Abbe numbers were about a quarter too high, and absorption near the edge was often only half the measured."}, "notes": ["r²SCAN+rVV10 misplaces the f levels of Ce, so the transitions from or to them are unreliable.", "The onsets share the error of HSE06's gap. In our three tests on gaps that end in an empty f level, HSE06 without spin–orbit coupling lay 0 to 1.1 eV above the measured optical gap.", "Coordinates of k are in the reciprocal axes of the conventional cell.", "The remaining notes are on the crystal's structure and ground state.", "r²SCAN leaves the 4f electron of trivalent Ce at the Fermi level, which can make an insulator a metal. A partly filled 4f shell has several states in r²SCAN, and a calculation can end in one that is up to 0.1 eV per atom above the lowest.", "The gap in r²SCAN+rVV10 is typically 20 to 30% too narrow, by our tests."], "caution": "Some of these results are doubtful; see the notes after them.", "structure": {"cell": {"a": 7.928, "b": 4.15, "c": 9.8, "beta": 88.04}, "sites": [["Rb", "2e", 0.0713, 0.25, 0.332], ["Na", "2e", 0.7373, 0.25, 0.0005], ["Ce", "2e", 0.4221, 0.25, 0.6856], ["S", "2e", 0.1483, 0.25, 0.8344], ["S", "2e", 0.4343, 0.25, 0.1777], ["S", "2e", 0.6884, 0.25, 0.4839]], "relaxed_in": "r²SCAN+rVV10", "starting_structure": "a calculated one from the Alexandria database"}, "values": {"refractive_index_at_long_wavelengths": 2.26, "electronic_permittivity": 5.09, "refractive_index_at_589_nm": 2.53, "refractive_index_at_589_nm_by_polarisation": {"at 38° from a": 2.32, "along b": 2.6, "at 40° from c": 2.65}, "birefringence_at_long_wavelengths": 0.21, "birefringence_at_589_nm": 0.329, "abbe_number": null, "onset_of_direct_absorption_at_1_per_μm_eV": 2.45, "onset_above_band_gap_eV": 0.24, "onset_of_direct_absorption_at_10_per_μm_eV": 2.63, "direct_absorption_at_589_nm_per_μm": 0, "efficiency_of_an_ideal_solar_cell_0.5_μm_thick_by_direct_absorption_percent": 13.1}, "ground_state": {"method": "r²SCAN+rVV10", "program": "dft", "energy_above_hull_meV_per_atom": 61, "magnetic_order": "none"}, "notes_on_the_results": {"notes": ["Every transition is moved up by 1.07 eV, which makes the least direct gap 2.33 eV, as in HSE06. The band gap in HSE06 is 2.21 eV, and without phonons nothing is absorbed between the two.", "The transition across r²SCAN+rVV10's least direct gap, at the zone-boundary point k = (0, 0, 0.5), is weak: its Kane energy 2|p|²/m is 0.01 eV, as a mean over polarisations. The first transition at that point whose mean Kane energy is 1 eV or more lies 2.95 eV higher.", "Some polarisation reaches 1 per μm at 2.35 eV, and at 2.56 eV all of them do, a spread of 0.21 eV. The first polarisation lies along b and the last at 8° from a, 90° apart.", "Up to 9 eV, the mean ε₂, smoothed by 0.1 eV, has peaks of 4.6 at 3.2 eV, 3.9 at 5.3 eV, 4.2 at 6.3 eV and 5.0 at 8.3 eV.", "The mean index rises by 0.5257 from 656 to 486 nm, for an Abbe number of 2.9, which doesn't count, since the crystal absorbs at or near those wavelengths.", "Sunlight (AM1.5G) offers 10.5 mA/cm² above the band gap of 2.21 eV, of which a film 500 nm thick on a mirror, with no reflection at its front, absorbs 7.5 by direct transitions. With only the radiative loss of a perfect absorber with that gap, a film's efficiency would be 13.1%.", "Spin–orbit coupling, which is left out, narrows the least direct gap by 0.12 eV, and may move the onsets by as much.", "The remaining notes are on the crystal's structure and ground state.", "Its Ce comes out tetravalent, with no moment, which is doubtful in a compound without N, O, F or Cl: in our tests Ce was trivalent in all 30 such compounds that had a gap and a measured structure, though most of their formulas ask for that. So the real crystal, if it exists, may have moments on Ce, and then a narrower gap or none, whatever the method's usual error."]}, "run_times": {"this_property": ["HSE06 single point with band energies (12 atoms, 72 k-points, bands at 5 k-points): 2.8 min on 32 vCPUs (Intel Xeon).", "r²SCAN+rVV10 single point with independent-particle optics (12 atoms, 60 k-points, 30-point k-mesh for the optics, 130 bands, k·p interpolation between the k-points): 77 s on 4 vCPUs (Intel Xeon).", "r²SCAN+rVV10 single point with independent-particle optics (12 atoms, 60 k-points, 1 k-point for the optics, 43 empty bands): 55 s on 4 vCPUs (Intel Xeon).", "Together these used 97 vCPU-minutes."]}}